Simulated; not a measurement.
{"formula": "La2Y2O", "space_group": "P4/mmm", "property": "orbital make-up of the electronic states", "method": {"name": "r²SCAN+rVV10, with Löwdin's projections of the states", "program": "our DFT code", "known_error": "In our tests on 61 crystals, our DFT code and VASP agreed within 0.05 eV on a centre and 1 point on a share nine times in ten, but another choice of orbitals often changes a share by 10 to 60% of itself, and typically moves a centre by 0.1 eV, or by 0.3 for an early metal's d and 0.7 for a metal's p."}, "notes": ["Our DFT code projects the states on free atoms' orbitals, made orthogonal by Löwdin's method, and our own script averages over energy, so counts and shares are approximate.", "A shell's centre is the mean energy of the middle 80% of its filled states, over all its element's atoms, and its marks are the means around their 10% and 90% points. Its count includes its share of the bonds, so a formally empty shell has one too.", "What a shell has below the lowest energy that is counted, as in the 2s bands of N, O and F, is left out, so its count can be short.", "Energies are from the Fermi level, and states are counted down to −12 eV. A shell may have gaps between its marks, so its centre is a mean and needn't be a level. Weight in a distant band can pull a mark far out, and the centre too.", "Densities of states are of both spins, and are converged to about 5%, except beside narrow peaks and in dips. Those at the Fermi level are averaged over about 0.1 eV, so beside a steep edge they take in its tail.", "The rest of the states lies in shells that aren't named, such as most elements' outer s, or in no orbital, as between the atoms. Most metals' empty p shells aren't projected on, so their neighbours' counts and shares take in part of that weight.", "The d shells of La and Y are wide enough to take in part of the neighbours' states, so their weight in the filled states and at the Fermi level can be too high.", "The f shell of La is empty in the free atom, so its count is mixed in from other states, and its weight in the filled states and at the Fermi level depends much on the projection."], "values": {"filled_shells": {"La 5d": {"electrons_per_atom": 2.3, "centre_eV": -1.01, "lower_mark_eV": -3.7, "upper_mark_eV": -0.2}, "La 4f": {"electrons_per_atom": 0.1, "centre_eV": -1.25, "lower_mark_eV": -4.8, "upper_mark_eV": -0.1}, "Y 4d": {"electrons_per_atom": 1.8, "centre_eV": -0.91, "lower_mark_eV": -3.6, "upper_mark_eV": -0.2}, "O 2p": {"electrons_per_atom": 4.8, "centre_eV": -4.89, "lower_mark_eV": -5.6, "upper_mark_eV": -4.2}}, "states_at_the_fermi_level_per_eV_per_atom": 0.72, "mean_states_per_eV_per_atom_in_ranges_from_the_fermi_level": {"−1.5 to 0 eV": 1.0, "−0.3 to 0 eV": 1.15, "0 to 0.3 eV": 0.64, "0 to 1.5 eV": 1.0}, "shares_at_the_fermi_level_percent": {"Y 4d": 42, "La 5d": 42, "La 4f": 5, "O 2p": 1, "the rest": 10}, "states_at_the_fermi_level_per_eV_per_atom_of_its_element": {"La 5d": 0.75, "La 4f": 0.097, "Y 4d": 0.77, "O 2p": 0.026}}, "structure": {"cell": {"a": 5.36, "c": 4.613}, "sites": [["La", "2e", 0, 0.5, 0.5], ["Y", "1a", 0, 0, 0], ["Y", "1c", 0.5, 0.5, 0], ["O", "1b", 0, 0, 0.5]], "relaxed_in": "r²SCAN+rVV10", "starting_structure": "a calculated one from the Alexandria database"}, "ground_state": {"method": "r²SCAN+rVV10", "program": "our DFT code", "energy_above_hull_meV_per_atom": 49, "magnetic_order": "none"}, "notes_on_the_results": {"notes": ["Within 1.5 eV of the Fermi level the density of states, per eV and atom and averaged over about 0.1 eV, is highest (1.37) at −0.55 eV. It stays above half of that from −0.88 to +0.03 eV. Within 1.5 eV of the Fermi level it is lowest (0.60) at the lower end of that range."]}, "run_times": {"this_property": ["Our DFT code, r²SCAN+rVV10 single point with density of states (5 atoms, 392 k-points, 2,016-point k-mesh for the density of states): 28 s on 4 vCPUs (AMD EPYC)."]}}